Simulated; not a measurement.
{"formula": "RbTlTe5", "space_group": "Cm", "property": "relaxed structure and formation energy", "method": {"name": "r²SCAN+rVV10", "program": "our DFT code"}, "notes": ["A learned potential took the relaxation's first steps, and DFT finished it. No distortion of lower symmetry was looked for, except any that an order of spins or orbitals brings, so the crystal may be unstable against one.", "The values with spin–orbit coupling rest on a further run, with no atom moved. All the others leave it out. In our tests on six compounds, our DFT code and VASP differed by 0.01 eV per atom on average in the coupling's effect on the formation energy.", "The hull is built from a list of measured and predicted phases of these elements, in the same method. Most of those were relaxed by a learned potential and then loosely by DFT, which in a few left the potential's cell as it was.", "Without spin–orbit coupling, which lowers free atoms of Tl, Pb, Bi and Po, the cohesive energy is too high.", "A label such as Te1 counts that element's sites, in the structure's order.", "The formation energy is relative to bcc Rb, hcp Tl and trigonal Te.", "Our list of phases has no other structure of this formula, so none was compared.", "Its two gaps alone don't show whether spin–orbit coupling has inverted the bands."], "caution": "Some of these results are doubtful; see the notes after them.", "structure": {"cell": {"a": 11.394, "b": 8.945, "c": 5.651, "beta": 116.57}, "sites": [["Rb", "2a", 0, 0, 0], ["Tl", "2a", 0.3806, 0, 0.7112], ["Te", "2a", 0.6846, 0, 0.3397], ["Te", "4b", 0.0832, 0.2588, 0.5833], ["Te", "4b", 0.278, 0.249, 0.1097]], "relaxed_in": "r²SCAN+rVV10", "before_relaxation": {"source": "a calculated one from the Open Quantum Materials Database", "space_group": "Cm", "cell": {"a": 11.363, "b": 9.191, "c": 5.798, "beta": 117.42}, "sites": [["Rb", "2a", 0, 0, 0], ["Tl", "2a", 0.3753, 0, 0.7156], ["Te", "2a", 0.6845, 0, 0.3496], ["Te", "4b", 0.0856, 0.2632, 0.592], ["Te", "4b", 0.2796, 0.2546, 0.1266]]}}, "values": {"formation_energy_eV_per_atom": -0.392, "energy_above_hull_meV_per_atom": 9, "cohesive_energy_eV_per_atom": 2.64, "band_gap_eV": 0.13, "gap_is_direct": false, "least_direct_gap_eV": 0.48, "density_g_per_cm3": 5.98, "volume_Å3_per_atom": 36.79, "magnetic_order": "none", "formation_energy_with_spin_orbit_eV_per_atom": -0.37, "band_gap_with_spin_orbit_eV": 0.1, "least_direct_gap_with_spin_orbit_eV": 0.41, "dimensions_of_bonding": 3, "is_polar": true, "nearest_neighbours_Å": {"Te–Te": 2.81, "Tl–Te": 3.46, "Rb–Te": 3.64}, "neighbours": {"Rb": "9 Te at 3.64 to 3.85 Å", "Tl": "9 Te at 3.46 to 3.89 Å [2 more Te at 4.64 Å]", "Te1": "4 Te (2 at 3.02 and 2 at 3.05 Å), 1 Tl at 3.69 Å and 1 Rb at 3.85 Å", "Te2": "3 Te (1 at 2.81, 1 at 3.05 and 1 at 3.31 Å), 2 Tl at 3.46 and 3.89 Å and 2 Rb at 3.71 and 3.78 Å", "Te3": "3 Te (1 at 2.81, 1 at 3.02 and 1 at 3.31 Å), 2 Rb at 3.64 and 3.69 Å and 2 Tl at 3.71 and 3.78 Å"}, "lowest_mixture_of_other_formulas": [{"formula": "Rb2Te5", "space_group": "C2/m", "share_of_atoms": 0.5, "formation_energy_eV_per_atom": -0.642, "structure_is_from": "the Materials Project"}, {"formula": "Tl2Te3", "space_group": "C2/c", "share_of_atoms": 0.357, "formation_energy_eV_per_atom": -0.224, "structure_is_from": "the Materials Project"}, {"formula": "Te", "share_of_atoms": 0.143}], "energy_above_that_mixture_meV_per_atom": 9}, "notes_on_the_results": {"notes": ["With a gap as narrow as this crystal's, r²SCAN+rVV10 can put the wrong valley lowest, as it does in Ge.", "Through its 9 Te, Tl shares edges with 2 Tl, and corners with 4 Tl. That count leaves out Rb.", "The relaxed crystal is itself among the listed phases, one from OQMD.", "No moments survive from a start with parallel spins.", "The band gap is indirect, from Γ to a point near k = (0.45, 0, 0.27). The least direct gap lies at Γ. Here k is in the reciprocal axes of the conventional cell.", "In r²SCAN+rVV10, a gap as narrow as this crystal's is often half the real one, or less."], "on_the_method": {"known_error": "On compounds with a large volume per atom in our tests, it missed measured formation enthalpies by 0.06 eV per atom and volumes by 1.7% on average. Its competing phases and elements may have used any of our builds. Put on one zero, their energies agreed within 0.13 meV per atom in nine of ten, but about one magnetic run in fifty ended in another state."}}, "run_times": {"relaxation_and_ground_state": ["The learned potential PET-MAD, first guess at the structure, which DFT may not use (7 atoms): 14 s on 4 vCPUs (AMD EPYC).", "Our DFT code, r²SCAN+rVV10 single point, 4 runs (7 atoms): from 7 s (45 k-points, light settings) to 15 s (36 k-points, spin-polarised) on 4 vCPUs (AMD EPYC), summing to 37 s.", "Our DFT code, r²SCAN+rVV10 relaxation, 2 runs (7 atoms): 16 s (75 k-points, 10 steps) and 34 s (175 k-points, 11 steps) on 16 vCPUs (AMD EPYC).", "Our DFT code, r²SCAN+rVV10 single point with band energies, 2 runs (7 atoms, 96 k-points): 9 s (bands at 66 k-points) and 14 s (bands at 173 k-points) on 16 vCPUs (AMD EPYC).", "Our DFT code, r²SCAN+rVV10 single point with band energies (7 atoms, 96 k-points, bands at 26 k-points): 19 s on 4 vCPUs (AMD EPYC).", "Our DFT code, r²SCAN+rVV10+SOC single point with band energies, 2 runs (7 atoms, 45 k-points): 11 s (bands at 12 k-points) and 24 s (with a search for the band edges over many further k-points) on 16 vCPUs (AMD EPYC).", "Together these used 33 vCPU-minutes."]}}